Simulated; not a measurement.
{"material": "amorphous B₅₈Si₃₀Y₁₂ oxide", "family": "silicate glasses and oxynitrides", "design": {"base": "B", "second": "Si", "second_percent": 30, "third": "Y", "third_percent": 12, "fourth": null, "fourth_percent": 0, "nitrogen": 0}, "nominal_atomic_percent": {"B": 21.89, "O": 62.26, "Si": 11.32, "Y": 4.53}, "method": "One cell of this glass, which learned potentials quenched from the melt and DFT then relaxed. One cell's values scatter about the glass's. Springs kept the hot anions from pairing. So fast a quench leaves more disorder than a real glass has, and the composition may really crystallise or unmix. VASP then calculated the cells in r²SCAN+rVV10 at one k-point, without spin. A cell counts as relaxed if no force is over 0.15 eV/Å. A learned potential proposes how the ions follow a strain or a field, and directions in which it slides are pinned. That can leave one cell's modulus a fifth too high. The moduli are Voigt's averages, an upper bound. Neighbours are counted within 1.32 times the cation's usual distance to its three nearest anions, and their means are over the cations. The mean bond length averages each kind of bond's median. The formation energy is from the elements' crystals and molecules, whose runs had their own cutoff and k-meshes, with no correction. The electrons' responses are plain r²SCAN's. The spectrum is of independent electrons on a finer mesh, with the empty bands raised by HSE06's shift. Tauc's line is fitted where α is 30,000 to 200,000 per cm, and no gap is given where it ends well below the cells' lowest transitions. The index is at 633 nm, from ε∞ in a finite field, with that spectrum's dispersion.", "check_against_measurements": {"summary": "Against measurements on dense films and bulk glasses of oxides and oxynitrides, this method's mean error, and its root-mean-square error in a change, were: density 1% low and 5% (45 cases); Young's modulus 18% low and 21% (29 cases); index 1% high and 3% (34 cases); dielectric constant κ 3% low and 37% (76 cases); Tauc gap 13% low and 23% (31 cases, and 1 with no value). Over amorphous materials of all sorts, they were 1% high and 2% for 50 bond lengths, and 1% high and 13% for 53 coordination numbers. No formation energy or thermal conductivity was compared.", "properties": {"density": {"bar": "met", "least_change_taken_as_resolved": "12%"}, "Young's modulus": {"bar": "missed, with an error in a change of 21% (23% among films), against a bar of 11% and 64% for predicting no change", "least_change_taken_as_resolved": "26%"}, "refractive index": {"bar": "missed, with an error in a change of 4.1% among films, against a bar of 3.5% and 19% for predicting no change", "least_change_taken_as_resolved": "7%"}, "dielectric constant κ": {"bar": "missed, with an error in a change of 37% (45% among films), against a bar of 15% and 90% for predicting no change", "least_change_taken_as_resolved": "57%"}, "Tauc gap": {"bar": "missed, with an error in a change of 23%, against a bar of 9% and 39% for predicting no change", "least_change_taken_as_resolved": "26%"}, "mean bond length": {"bar": "missed, with an error in a change of 2.7% among films, against a bar of 2% and 22% for predicting no change", "least_change_taken_as_resolved": "4%"}, "mean coordination number": {"bar": "missed, with an error in a change of 13% (15% among films), against a bar of 10% and 69% for predicting no change", "least_change_taken_as_resolved": "17%"}}}, "atoms_in_the_cell": {"B": 21, "O": 61, "Si": 11, "Y": 5}, "density_g_per_cm3": 2.614, "youngs_modulus_gpa": 48.597, "mean_coordination": 3.838, "mean_bond_length_angstrom": 1.676, "formation_energy_ev_per_atom": -2.851, "static_dielectric_constant": 5.242, "refractive_index": 1.569, "tauc_gap_ev": 6.99, "bulk_modulus_gpa": 36.172, "shear_modulus_gpa": 19.041, "electronic_dielectric_constant": 2.428, "hse06_gap_between_levels_at_gamma_ev": 6.409, "failures": [], "structure_from_the_learned_potential": {"cubic_cell_side_angstrom": 10.752, "positions_angstrom": {"B": [[10.532, 10.574, 3.688], [7.506, 5.025, 3.891], [6.526, 8.717, 2.363], [3.649, 5.183, 6.258], [5.166, 1.555, 6.642], [8.178, 10.306, 3.496], [7.795, 4.972, 7.154], [10.309, 5.121, 7.289], [0.074, 7.217, 4.346], [6.704, 7.258, 4.315], [0.743, 7.439, 0.368], [1.214, 3.659, 3.765], [9.458, 4.286, 0.217], [7.656, 8.352, 8.569], [6.348, 8.478, 6.515], [7.631, 2.353, 6.569], [7.557, 0.929, 9.861], [4.411, 1.118, 2.382], [0.041, 2.127, 0.525], [9.054, 0.833, 5.3], [2.104, 2.951, 10.229]], "O": [[2.107, 4.103, 9.628], [7.596, 8.494, 7.139], [6.534, 1.593, 6.511], [3.366, 6.631, 3.649], [5.474, 1.885, 2.697], [5.76, 8.802, 1.253], [9.435, 10.172, 2.969], [8.594, 5.314, 3.153], [10.103, 5.173, 1.03], [4.577, 9.636, 9.843], [4.65, 1.826, 7.919], [6.844, 5.81, 7.668], [6.75, 3.528, 1.174], [4.723, 4.502, 2.525], [10.623, 8.235, 0.814], [2.76, 10.693, 7.819], [4.394, 0.277, 1.243], [4.166, 4.583, 5.089], [6.919, 3.792, 3.791], [1.989, 2.156, 7.225], [1.68, 9.931, 10.183], [1.032, 10.495, 3.228], [1.369, 2.837, 4.885], [2.254, 4.3, 3.211], [7.287, 2.258, 9.63], [9.686, 7.725, 4.812], [0.576, 9.189, 8.06], [7.551, 3.669, 6.958], [0.322, 6.097, 7.811], [8.359, 4.639, 10.238], [6.737, 0.268, 0.025], [4.737, 6.701, 9.093], [10.615, 0.811, 0.692], [6.68, 7.508, 2.974], [4.358, 1.183, 5.66], [3.134, 9.049, 4.911], [0.213, 6.47, 3.182], [3.504, 6.649, 6.237], [9.788, 2.96, 0.179], [5.792, 4.389, 9.647], [8.859, 1.822, 6.201], [6.548, 8.34, 9.3], [9.026, 5.576, 6.954], [1.205, 7.349, 5.158], [8.93, 8.188, 8.985], [2.77, 1.798, 9.767], [10.675, 3.849, 6.963], [3.076, 8.25, 8.526], [10.345, 0.411, 4.965], [6.967, 5.973, 4.726], [2.25, 4.735, 6.546], [10.707, 3.823, 3.27], [6.315, 8.225, 5.182], [4.34, 4.797, 7.499], [8.566, 0.309, 9.273], [7.997, 0.261, 4.65], [7.092, 9.861, 2.834], [1.632, 6.75, 10.568], [1.378, 2.592, 0.662], [3.221, 1.139, 3.003], [5.218, 8.727, 7.212]], "Si": [[5.468, 10.119, 0.348], [1.391, 3.403, 6.426], [2.058, 9.492, 8.672], [5.485, 5.405, 8.45], [10.107, 5.221, 2.648], [3.111, 1.479, 8.203], [3.656, 5.027, 3.626], [5.939, 3.42, 2.553], [4.881, 8.369, 8.796], [7.037, 3.658, 10.35], [2.859, 7.487, 4.974]], "Y": [[1.977, 0.322, 1.27], [2.552, 0.332, 5.004], [9.932, 7.862, 6.973], [2.434, 6.004, 8.617], [10.087, 9.79, 10.023]]}}, "structure_relaxed_by_dft": {"cubic_cell_side_angstrom": 10.752, "positions_angstrom": {"B": [[10.53, 10.562, 3.692], [7.515, 5.014, 3.9], [6.518, 8.698, 2.36], [3.654, 5.182, 6.254], [5.178, 1.551, 6.66], [8.172, 10.305, 3.493], [7.794, 4.987, 7.132], [10.315, 5.12, 7.294], [0.072, 7.238, 4.343], [6.699, 7.244, 4.319], [0.747, 7.432, 0.383], [1.22, 3.652, 3.761], [9.455, 4.306, 0.209], [7.652, 8.365, 8.568], [6.346, 8.486, 6.511], [7.638, 2.362, 6.569], [7.55, 0.927, 9.855], [4.411, 1.128, 2.373], [0.029, 2.134, 0.53], [9.055, 0.835, 5.306], [2.102, 2.945, 10.236]], "O": [[2.106, 4.092, 9.622], [7.599, 8.514, 7.136], [6.547, 1.59, 6.545], [3.362, 6.63, 3.647], [5.481, 1.892, 2.668], [5.755, 8.799, 1.244], [9.433, 10.168, 2.965], [8.606, 5.312, 3.171], [10.092, 5.197, 1.027], [4.567, 9.643, 9.832], [4.652, 1.813, 7.941], [6.843, 5.822, 7.657], [6.78, 3.544, 1.168], [4.742, 4.508, 2.516], [10.625, 8.233, 0.822], [2.749, 10.687, 7.825], [4.385, 0.269, 1.244], [4.176, 4.587, 5.081], [6.933, 3.777, 3.787], [1.991, 2.156, 7.242], [1.682, 9.916, 10.196], [1.036, 10.491, 3.236], [1.361, 2.831, 4.89], [2.27, 4.28, 3.208], [7.293, 2.261, 9.626], [9.687, 7.769, 4.808], [0.574, 9.179, 8.064], [7.544, 3.687, 6.927], [0.327, 6.099, 7.823], [8.365, 4.652, 10.206], [6.719, 0.28, 0.023], [4.744, 6.703, 9.096], [10.606, 0.813, 0.693], [6.661, 7.486, 2.973], [4.359, 1.197, 5.675], [3.139, 9.049, 4.902], [0.215, 6.474, 3.188], [3.502, 6.652, 6.241], [9.787, 2.978, 0.183], [5.798, 4.387, 9.636], [8.87, 1.83, 6.205], [6.541, 8.354, 9.301], [9.034, 5.586, 6.947], [1.204, 7.353, 5.165], [8.927, 8.19, 8.993], [2.766, 1.785, 9.781], [10.681, 3.846, 6.982], [3.073, 8.242, 8.529], [10.344, 0.388, 4.979], [6.972, 5.962, 4.737], [2.252, 4.73, 6.539], [10.714, 3.826, 3.259], [6.308, 8.213, 5.182], [4.345, 4.794, 7.494], [8.554, 0.29, 9.266], [7.994, 0.278, 4.641], [7.093, 9.834, 2.84], [1.644, 6.753, 10.582], [1.373, 2.59, 0.671], [3.219, 1.156, 3.001], [5.213, 8.733, 7.209]], "Si": [[5.457, 10.119, 0.341], [1.39, 3.396, 6.431], [2.054, 9.483, 8.68], [5.488, 5.407, 8.444], [10.109, 5.229, 2.646], [3.109, 1.471, 8.215], [3.665, 5.025, 3.613], [5.957, 3.424, 2.542], [4.873, 8.37, 8.791], [7.048, 3.666, 10.339], [2.858, 7.487, 4.977]], "Y": [[1.969, 0.312, 1.278], [2.57, 0.333, 4.996], [9.934, 7.863, 6.976], [2.434, 5.998, 8.622], [10.074, 9.781, 10.036]]}}, "run_times": ["melt and quench on the learned potential PET-MAD-S 1.6 (with VASP's single points, to correct its pressure), 6 runs (98 to 101 atoms): 5,765 to 7,572 s each on 4 vCPUs (AMD EPYC).", "r²SCAN+rVV10 relaxation in VASP, 6 runs (98 to 101 atoms): 328 to 1,060 s each on 16 vCPUs (AMD EPYC).", "r²SCAN response to a field in VASP, 4 runs (98 to 101 atoms): 791 to 2,033 s each on 16 vCPUs (AMD EPYC, Intel Xeon).", "r²SCAN response to a field in VASP (again, by damped steps, as the Born charges had missed their sum rule) (98 atoms): 1,911 s on 16 vCPUs (AMD EPYC).", "r²SCAN+rVV10 force constants in VASP, 4 runs (98 to 101 atoms): 435 to 807 s each on 16 vCPUs (AMD EPYC, Intel Xeon).", "r²SCAN+rVV10 elastic constants in VASP, 6 runs (98 to 101 atoms): 617 to 922 s each on 16 vCPUs (AMD EPYC, Intel Xeon).", "HSE06 levels in VASP, 4 runs (98 to 101 atoms): 100 to 200 s each on 16 vCPUs (AMD EPYC, Intel Xeon).", "r²SCAN optical spectrum in VASP, 4 runs (98 to 101 atoms): 315 to 744 s each on 16 vCPUs (AMD EPYC, Intel Xeon)."]}